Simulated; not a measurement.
{"formula": "Mg4InGa15", "space_group": "P4/mmm", "property": "Bader charges", "method": {"name": "r²SCAN, with Bader's analysis of the density", "program": "our DFT code", "known_error": "In our tests on over 100 crystals, our DFT code's and VASP's mean charges of an element differed by 0.01 e in the median, and by about 0.3 e at most, in perchlorates, where our DFT code's match a calculation with all the electrons."}, "notes": ["Sites are numbered by element in the order of the structure's list, and are given only where an element's atoms differ by 0.05 e or more.", "A Bader charge is not an oxidation state: in a salt it's usually smaller, and in an alloy it also counts how the atoms share the space.", "Our own script averages the atoms' charges, and gives any maximum of the density on a bond between two like atoms of a non-metal or metalloid to those atoms.", "Electrons between the atoms, as in an electride, count as an atom's unless the density has a maximum there."], "structure": {"cell": {"a": 4.125, "c": 21.487}, "sites": [["Mg", "2g", 0, 0, 0.208], ["Mg", "2g", 0, 0, 0.4025], ["In", "1a", 0, 0, 0], ["Ga", "1c", 0.5, 0.5, 0], ["Ga", "2e", 0, 0.5, 0.5], ["Ga", "2h", 0.5, 0.5, 0.2084], ["Ga", "2h", 0.5, 0.5, 0.4027], ["Ga", "4i", 0, 0.5, 0.1098], ["Ga", "4i", 0, 0.5, 0.3053]], "relaxed_in": "r²SCAN", "starting_structure": "a calculated one from the Alexandria database"}, "values": {"mean_charges_e": {"Mg": 1.58, "In": 0.22, "Ga": -0.44}, "charges_of_unlike_sites_e": {"Ga1": -0.08, "Ga2": -0.52, "Ga3": -0.57, "Ga4": -0.54, "Ga5": -0.28, "Ga6": -0.52}, "mean_basin_volumes_Å3": {"Mg": 6.3, "In": 21.2, "Ga": 21.3}}, "ground_state": {"method": "r²SCAN", "program": "our DFT code", "energy_above_hull_meV_per_atom": 94, "magnetic_order": "none"}, "run_times": {"this_property": ["Our DFT code, r²SCAN single point with Bader charges (20 atoms, 576 k-points): 20 s on 16 vCPUs (AMD EPYC)."]}}